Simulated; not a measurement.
{"formula": "SrCaCuGe2Si", "space_group": "Fmmm", "property": "electric field gradients and quadrupole couplings", "method": {"name": "r²SCAN", "program": "dft", "known_error": "In our tests on 74 crystals, 83 quadrupole couplings of various elements lay typically 10% from the measured ones, and within 25% four times in five, though small ones can be far off."}, "notes": ["The gradients are for atoms at rest. Vzz is the tensor's principal value of largest size. A coupling is the size of eQVzz/h, for the isotope's tabulated quadrupole moment Q (Stone, IAEA, INDC(NDS)-0833, 2021)."], "caution": "Some of these results are doubtful; see the notes after them.", "structure": {"cell": {"a": 8.277, "b": 9.022, "c": 14.295}, "sites": [["Sr", "8h", 0, 0.2472, 0], ["Ca", "8f", 0.25, 0.25, 0.25], ["Cu", "8i", 0, 0, 0.3293], ["Ge", "16n", 0.2473, 0, 0.4121], ["Si", "8i", 0, 0, 0.1717]], "relaxed_in": "r²SCAN", "starting_structure": "a calculated one from the Open Quantum Materials Database"}, "values": {"sites": {"Sr": {"Vzz_1e21_V_per_m2": 0.62, "asymmetry": 0.81, "isotope": "87Sr", "quadrupole_coupling_size_MHz": 4.56, "highest_NQR_line_MHz": 0.718}, "Ca": {"Vzz_1e21_V_per_m2": 0.22, "asymmetry": 0.32, "isotope": "43Ca", "quadrupole_coupling_size_MHz": 0.222, "highest_NQR_line_MHz": 0.047}, "Cu": {"Vzz_1e21_V_per_m2": 4.55, "asymmetry": 0.2, "Vzz_axis": "along b", "isotope": "63Cu", "quadrupole_coupling_size_MHz": 24.2, "highest_NQR_line_MHz": 12.2}, "Ge": {"Vzz_1e21_V_per_m2": 7.01, "asymmetry": 0.24, "isotope": "73Ge", "quadrupole_coupling_size_MHz": 33.2, "highest_NQR_line_MHz": 5.51}, "Si": {"Vzz_1e21_V_per_m2": 2.44, "asymmetry": 0.69}}}, "ground_state": {"method": "r²SCAN", "program": "dft", "energy_above_hull_meV_per_atom": 8, "magnetic_order": "none"}, "notes_on_the_results": {"notes": ["By Löwdin's projections, Cu's d orbitals hold 9.72 electrons, and dxy + dx²−y² − (dxz + dyz)/2 − dz² is −0.06, with z along the axis of Vzz. These counts move charge from anions to cations, so they compare only between sites with like neighbours, and to about 0.03 electron. A positive imbalance makes Vzz more positive, but uneven p orbitals, which aren't counted, often outweigh it.", "At Sr, Ca, Ge and Si, a coarser mesh of k-points may change the gradient by up to a quarter, or by 0.04 × 10²¹ V/m² where it is small.", "Where the asymmetry is near 1, Vzz's sign and axis say little."]}, "run_times": {"this_property": ["r²SCAN single point with electric field gradients, 2 runs (12 atoms): 12 s (360 k-points) and 24 s (720 k-points) on 16 vCPUs (AMD EPYC).", "r²SCAN single point (12 atoms, 360 k-points): 15 s on 16 vCPUs (AMD EPYC).", "Together these used 14 vCPU-minutes."]}}